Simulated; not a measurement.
{"title": "A matched pair for the selective deposition of Ru: Ru(C₆H₆)(chd), with BuSH as the inhibitor, on Ru(0001) and on SiO₂", "precursor": "Ru(C₆H₆)(chd) [(benzene)(1,3-cyclohexadiene)ruthenium]", "inhibitor": "BuSH [butanethiol]", "co-reactant": "H₂ [hydrogen]", "series": ["Selective deposition: each precursor, after BuSH [butanethiol], on two surfaces. The first is bare Ru(0001), and the second is amorphous SiO₂ with 4.1 OH per nm²", "Selective deposition: Ru(C₆H₆)(chd) [(benzene)(1,3-cyclohexadiene)ruthenium], after each inhibitor, on two surfaces. The first is bare Ru(0001), and the second is amorphous SiO₂ with 4.1 OH per nm²"], "method": "Plane-wave PAW DFT, on periodic slabs. Learned potentials quenched any glass and proposed the poses and paths, and r²SCAN+rVV10 refined the lowest, so it gives the structures, bond lengths and charges. The other functionals' energies are single points on those structures, with hybrids only where the slab has a gap. A lower pose or path may exist, and only a few sorts of first reaction were searched. On a layer those were up to three sorts at what is left of the surface, and one attack on the inhibitor.", "known_errors": "Such calculations failed our test of whether they predict a measured selectivity. A kinetic rule, which we fixed beforehand, turned their energies into a call of growth on one surface, on the other, or with no selectivity. It was right for 22 of 50 published cases (44%), where always saying “no selectivity” is right for 25. Of the 25 selective cases it got 6 and had 3 backwards, and it called 9 of the other 25 selective. Where all the functionals agreed it was right for 19 of 38. On 24 further cases it got 11, as does that same guess. This tests the slabs, the energies and that rule together, and says nothing of any one energy's accuracy. The simpler comparisons of rates that are given here weren't tested themselves, and neither they nor the methods' agreement should be read as a forecast of whether or where a film grows. Each surface is one small, ideal patch, which is taken to stay as it is. A rate is that of the most reactive site that was found, however scarce, so a face with few such sites can seem as reactive as one with many. Steps, grain boundaries, dirt, later reactions, the precursor's decomposition in the gas and the growth of nuclei are left out, so a ratio of first steps' rates isn't a film's selectivity. This method's transition states missed our check against measurements: r²SCAN+rVV10 put 18 of 19, mostly of small molecules on silicon and metals, lower against the gas than experiments do, and was off by 0.38 eV on average (76% of their mean size, or 3.7 decades in a rate at 250 °C), and rev-vdW-DF2 by 0.30 eV (59%). A second check judged r²SCAN+rVV10's mean errors by pass marks that we fixed beforehand. Its measurements are mostly of small molecules, and its desorptions mostly of weakly bound ones, near 200 K. The 55 free-energy barriers to desorption from metals were 22% off, mostly too high, which passes, but is no better than guessing one value for all (rev-vdW-DF2 was 30% off, mostly too low, and misses). Without Au and Ag r²SCAN+rVV10's error is 32%, which would miss. The 31 on bare oxides and graphite were 18% off, which passes (rev-vdW-DF2 was 29% off, and misses). The 20 prefactors of desorption were 1.5 decades off, mostly too high, which only just passes, but is no better than guessing one value for all. The 16 free-energy barriers to a first reaction on metals were 26% off, mostly too low, which misses (rev-vdW-DF2 was 26% off, mostly too low, and misses). The 14 free-energy barriers to a layer's decomposition on metals were 51% off, mostly too high, which misses, and is no better than guessing one value for all (rev-vdW-DF2 was 50% off, and misses). The worst was four times too high, in a perfect layer that left its fragments no free site, and 3 more layers gave no value. The 10 chances that a precursor reacts at a collision were 4.2 decades off, too high in 8, which misses, and is no better than guessing one value for all (rev-vdW-DF2 was 4.0 decades off, too high in 8, and misses). About half of those references are our estimates from the dose that saturates a face, whereas the calculation is for its best site. The 12 chances that H₂ or CH₄ reacts at a collision with a metal were 1.6 decades off, too high in 12, which passes (rev-vdW-DF2 was 1.0 decades off, too high in 10, and passes). The 43 full layers' densities were 27% off, which misses. On metals the outcome was right for 42 of 43 molecules that react on heating, and 18 of 27 that leave whole, which misses. Another 5 of its slowest cases hadn't ended. No rate was checked for a precursor of Mo, Ru or Hf, on a native oxide, or for any precursor on a layer. The SiO₂ slab isn't in its lowest form. The values here count from the slab as it was prepared, unless they say otherwise.", "definitions": "Energies are electronic ones, in eV, with no zero-point term. A binding energy, a top and a reaction energy count from the surface and the molecule apart, and are negative where they lie lower. A reaction's top is its highest saddle, or what stands in for one, and its products may lie higher still. Its barrier is that top above the whole molecule's bound state, as it's given. No barrier was searched between that state and the gas or a path's start, so the desorption barrier is taken as the binding's size. A reaction's values are those of the site where its path was followed, and its product may lie lower at another. A table of the fastest reaction's rates takes each method's own fastest at each temperature. But on a layer each reaction's way in from the gas was followed too, and gives the top where it's the harder step. A layer's loss counts from the intact layer, with any co-reactant apart. It's that of one of the better-held molecules, so a weaker one may go sooner, and the last ones later. A method that has no value for it is given r²SCAN+rVV10's in the fates. Those and the uptakes are a freshly dosed layer's, before any co-reactant. A star marks what is bound to the surface, and ·H a molecule or ligand that has taken up a hydrogen.", "rates": {"about": "Rates are by transition-state theory, from each named method's energies on r²SCAN+rVV10's structures, with a value for each temperature. The spread is the range of the methods' logarithms. rev-vdW-DF2 and optB88-vdW are close kin, so their agreement shows little. Gases are ideal, with their translation, rigid rotation, symmetry number and spin. Calculated vibrations are r²SCAN+rVV10's harmonic ones, of the whole molecule and of the surface's light atoms that it engages. A small imaginary one counts as real, and any under 50 cm⁻¹ is raised to that. Estimated vibrations come from a rule of ours, which turns a gas's rigid motions into soft vibrations and is fitted to calculated ones, so their prefactors are only typical ones. On 919 calculated states, most of them outside that fit, it misses the free energy's thermal part by 12% on average (about 13-fold in a rate at 280 °C), and by far more with bulky ligands, so it's shifted to match a like calculated state where there is one. For a bulky precursor that is bonded or reacting on an insulator's layer, that shift instead comes from fits of ours to how tightly its structure is held, made on about 4,000 calculated states. With each face left out in turn, they miss those states' thermal part by 5% on average (about threefold in a rate at 250 °C). They're less sure in the most crowded states, and at a top that is no saddle. On a conductor's layer the same fits are used, and are less sure, since they were made on insulators. They're corrected there by half of their mean miss on the clean face, for that precursor or else for others. Every site is taken to cover 0.2 nm², to match the calculated one, to ignore its neighbours and to trap each molecule that strikes it while it's empty. Desorption follows from that by detailed balance. “At once” marks a constant over kT/h, about 10¹³ s⁻¹, where this theory fails and no spread is given. A reaction's rate is how fast an unreacted site is converted for good, if that were its only reaction. A product can fall back until its by-product leaves, or until a further step uses it up, which is assumed to take a second. Only the time that a site spends unreacted is counted, so a rate can exceed that step's. A layer's group that leaves as a molecule counts as lost only once it's in the gas. An H atom that splits off an arriving molecule on a metal is assumed not to return. The rate includes the wait for a molecule, so it can't exceed the collisions, and methods that all reach that limit may still differ on the barrier. Tunnelling, other conformers and a weakly bound molecule's free gliding are left out, so the spread isn't the whole error. These are single steps on an ideal face, and not rates of growth.", "celsius": [150, 250, 350], "pressures_Pa": {"precursor": 10, "inhibitor": 100, "co-reactant": 100}}, "surfaces": {"Ru(0001)": {"is": "bare Ru(0001)", "work_function_eV": {"r²SCAN+rVV10": 5.15}}, "SiO₂": {"is": "amorphous SiO₂ with 4.1 OH per nm²", "note": "This is one patch of 1.5 nm² of one glass, whose sites differ from each other and from other patches'. It has strained small rings, and hollows about 5 Å deep.", "slab's_band_edges_from_the_vacuum_eV": {"r²SCAN+rVV10": {"highest_filled": -8.15, "lowest_empty": -1.93}, "HSE06-D3(BJ)": {"highest_filled": -9.09, "lowest_empty": -1.75}}}}, "precursor_on_the_clean_surfaces": {"Ru(0001)": {"cell": "1.01 nm², 64 atoms before the gas, 3×3 k-points and 510 eV", "doubts": ["Some of these results are doubtful; see the notes after them."], "whole_molecule": {"held_by": "3 bonds between its Ru and the face's Ru and 8 bonds between its C and the face's Ru", "shortest_distances_Å": {"its Ru to the face's Ru": 2.24, "its C to the face's Ru": 2.18}, "its_most_stretched_bond": "Ru–C, by 113%", "bader_charge_of_the_bound_molecule_e": -0.78, "binding_energy_eV": {"r²SCAN+rVV10": -4.02, "rev-vdW-DF2": -3.43, "optB88-vdW": -3.23, "spread": "0.79 eV (20%)"}, "vibrations": "calculated", "desorption": {"log10_prefactor_per_second_at_250_C": 19.8, "log10_rate_constant_per_second": {"r²SCAN+rVV10": [-29.0, -19.7, -13.3], "rev-vdW-DF2": [-21.9, -13.9, -8.5], "optB88-vdW": [-19.6, -12.0, -6.9], "spread": [9.4, 7.7, 6.4]}}}, "fastest_reaction_by_r²SCAN+rVV10_at_250_C": {"equation": "Ru(C₆H₆)(chd) → C₁₂H₁₃Ru* + H*, by C–H scission", "doubts": ["Its top is the highest structure on the lowest way through all that DFT's search calculated, and may be no true saddle.", "Some of these results are doubtful; see the notes after them."], "sort": "scission of one of its C–H bonds", "lengths_at_its_top_Å": {"C–H, parting": 1.62}, "bader_charge_of_the_gas's_atoms_at_its_end_e": -1.18, "reaction_energy_eV": {"r²SCAN+rVV10": -4.11, "rev-vdW-DF2": -3.49, "optB88-vdW": -3.22, "spread": "0.89 eV (22%)"}, "vibrations": "calculated", "log10_prefactor_per_second_at_250_C": 13.5, "notes_on_the_results": {"doubts": ["An approximate top stands in for its transition state, so its rate is rough. By r²SCAN+rVV10 at 250 °C its H could return within a second, so its rate holds only if that H is carried off.", "On its path the molecule comes near its periodic image, so the values include that contact."]}}, "other_reactions": [{"equation": "Ru(C₆H₆)(chd) → Ru(chd)* + C₆H₆*", "doubts": ["Some of these results are doubtful; see the notes after them."], "r²SCAN+rVV10": {"reaction_energy_eV": -4.12}, "notes_on_the_results": {"doubts": ["At 250 °C its product mostly falls back.", "One of its bonds parts where no saddle was located, so its saddle is that of another stage.", "On its path the molecule comes near its periodic image, so the values include that contact."]}}], "notes_on_the_results": {"doubts": ["The bound molecule comes within 2.1 Å of its periodic image, so its energy includes that contact.", "The bound molecule has a bond far longer than in the gas (Ru–C, by 113%), so it's only loosely called whole. Its binding, and the barriers that count from it, are those of a molecule that has already opened or partly come apart."]}}, "SiO₂": {"cell": "1.45 nm², 101 atoms before the gas, 1×1 k-points and 540 eV", "whole_molecule": {"held_by": "no bond or hydrogen bond, going by distances", "shortest_distances_Å": {"its C to the face's H": 2.11}, "bader_charge_of_the_bound_molecule_e": 0.08, "binding_energy_eV": {"r²SCAN+rVV10": -1.08, "rev-vdW-DF2": -0.96, "optB88-vdW": -1.28, "HSE06-D3(BJ)": -1.19, "ωB97M-V": -1.16, "spread": "0.32 eV (30%)"}, "vibrations": "calculated", "desorption": {"log10_prefactor_per_second_at_250_C": 17.9, "log10_rate_constant_per_second": {"r²SCAN+rVV10": [6.6, 8.8, 10.2], "rev-vdW-DF2": [8.0, 9.9, 11.2], "optB88-vdW": [4.2, 6.8, 8.6], "HSE06-D3(BJ)": [5.3, 7.7, 9.3], "ωB97M-V": [5.6, 8.0, 9.6], "spread": [3.8, 3.1, 2.6]}}}, "fastest_reaction_by_r²SCAN+rVV10_at_250_C": {"equation": "O–H* + Ru(C₆H₆)(chd) → O–Ru(C₆H₆)(chd·H)*", "doubts": ["Its top is the highest structure on the lowest way through all that DFT's search calculated, and may be no true saddle.", "Some of these results are doubtful; see the notes after them."], "sort": "addition of the face's O–H to its chd ligand and its Ru", "lengths_at_its_top_Å": {"O–H, parting": 1.34, "H–C, forming": 1.45, "Ru–O, forming": 3.23}, "bader_charge_of_the_gas's_atoms_at_its_end_e": 0.79, "reaction_energy_eV": {"r²SCAN+rVV10": -1.37, "rev-vdW-DF2": -1.22, "optB88-vdW": -1.64, "HSE06-D3(BJ)": -1.33, "ωB97M-V": -1.46, "spread": "0.42 eV (31%)"}, "vibrations": "calculated", "log10_prefactor_per_second_at_250_C": 12.4, "notes_on_the_results": {"doubts": ["An approximate top stands in for its transition state, so its rate is rough. By r²SCAN+rVV10 at 250 °C its product mostly falls back, so its rate rests on the assumed further step, and would be higher if that is quicker."]}}, "other_reactions": [{"equation": "O–H* + Ru(C₆H₆)(chd) → O–Ru(chd)(C₆H₆·H)*", "doubts": ["Some of these results are doubtful; see the notes after them."], "r²SCAN+rVV10": {"reaction_energy_eV": -0.51}, "notes_on_the_results": {"doubts": ["At 250 °C its product mostly falls back.", "Another proposed path, which might be lower, came to nothing in DFT.", "A path with a saddle 0.33 eV lower was passed over, for its poorer product or its other stages.", "Its reaction energy is that of a lower form of the product, to which no way was calculated."]}}, {"equation": "Ru(C₆H₆)(chd) → Ru(C₆H₆)* + chd, with further changes of bonds", "doubts": ["Its rate, and any one energy for its whole equation, let the by-product leave as the product takes its settled form, which has more bonds to the face. No barrier to that was searched for, so the rate is an upper limit."], "r²SCAN+rVV10": {"reaction_energy_with_the_by_product_in_the_gas_eV": 1.05}, "notes_on_the_results": {"doubts": ["Bonds other than its own changed too, and the energies include that."]}}]}}, "inhibitor_on_the_clean_surfaces": {"Ru(0001)": {"cell": "1.01 nm², 64 atoms before the gas, 3×3 k-points and 510 eV", "whole_molecule": {"held_by": "2 bonds between its S and the face's Ru", "shortest_distances_Å": {"its S to the face's Ru": 2.3}, "bader_charge_of_the_bound_molecule_e": -0.01, "binding_energy_eV": {"r²SCAN+rVV10": -2.08, "rev-vdW-DF2": -1.77, "optB88-vdW": -1.71, "spread": "0.37 eV (18%)"}, "vibrations": "calculated", "desorption": {"log10_prefactor_per_second_at_250_C": 18.3, "log10_rate_constant_per_second": {"r²SCAN+rVV10": [-5.8, -1.2, 1.9], "rev-vdW-DF2": [-2.1, 1.8, 4.5], "optB88-vdW": [-1.4, 2.4, 4.9], "spread": [4.4, 3.6, 3.0]}}}, "fastest_reaction_by_r²SCAN+rVV10_at_250_C": {"equation": "BuSH → SBu* + H*, by S–H scission", "sort": "scission of its S–H bond", "lengths_at_its_top_Å": {"S–H, parting": 1.4}, "bader_charge_of_the_gas's_atoms_at_its_end_e": -0.54, "vibrations": "calculated", "log10_prefactor_per_second_at_250_C": 12.3}, "other_reactions": [{"equation": "BuSH → C₄H₉S* + H*, by C–H scission", "doubts": ["Some of these results are doubtful; see the notes after them."], "notes_on_the_results": {"doubts": ["Its reaction energy is that of a lower form of the product, to which no way was calculated."]}}]}, "SiO₂": {"cell": "1.45 nm², 101 atoms before the gas, 1×1 k-points and 540 eV", "whole_molecule": {"held_by": "2 hydrogen bonds between its S and the face's H", "shortest_distances_Å": {"its S to the face's H": 2.17}, "bader_charge_of_the_bound_molecule_e": 0.09, "binding_energy_eV": {"r²SCAN+rVV10": -0.94, "rev-vdW-DF2": -0.9, "optB88-vdW": -1.14, "HSE06-D3(BJ)": -1.03, "ωB97M-V": -0.94, "spread": "0.24 eV (26%)"}, "vibrations": "calculated", "desorption": {"log10_prefactor_per_second_at_250_C": 17.4, "log10_rate_constant_per_second": {"r²SCAN+rVV10": [7.6, 9.5, 10.8], "rev-vdW-DF2": [8.1, 9.9, 11.1], "optB88-vdW": [5.2, 7.5, 9.1], "HSE06-D3(BJ)": [6.5, 8.6, 10.0], "ωB97M-V": [7.6, 9.5, 10.8], "spread": [2.9, 2.4, 2.0]}}}, "fastest_reaction_by_r²SCAN+rVV10_at_250_C": {"equation": "OH* + BuSH → SBu* + H₂O", "sort": "condensation of its S–H with the face's O–H group", "lengths_at_its_top_Å": {"S–H, parting": 1.68, "Si–O, parting": 1.74, "H–O, forming": 1.16, "Si–S, forming": 2.47}, "desorption_barrier_of_the_by_product_eV": {"r²SCAN+rVV10": 0.2, "rev-vdW-DF2": 0.06, "optB88-vdW": 0.13, "HSE06-D3(BJ)": 0.06, "ωB97M-V": 0.17, "spread": "0.14 eV (70%)"}, "vibrations": "calculated", "log10_prefactor_per_second_at_250_C": 11.9}, "other_reactions": [{"equation": "BuSH → SBu* + H*, by S–H scission, opening one of the face's Si–O bonds", "notes_on_the_results": {"doubts": ["At 250 °C its product mostly falls back.", "A path with a saddle 0.12 eV lower was passed over, for its poorer product or its other stages."]}}]}}, "inhibitor_layers": {"Ru(0001)": {"form": "a layer of C₄H₉S from BuSH, held by S–Ru bonds (BuSH → C₄H₉S* + ½ H₂)", "molecules_in_the_cell": 9, "molecules_per_nm2": 5.7, "height_Å": 7.7, "bonds_to_the_face": {"S–Ru": {"for_each_molecule": 2.8, "mean_Å": 2.37}}, "share_of_the_face_hidden_from_above": 0.99, "widest_opening_from_above_Å": 0.2, "widest_opening_with_one_missing_Å": 2.3, "energy_of_adding_the_first_eV": {"r²SCAN+rVV10": -2.93, "rev-vdW-DF2": -2.64, "optB88-vdW": -2.6, "spread": "0.33 eV (11%)"}, "loss_by_heat": {"equation": "C₄H₉S* → C₄H₉* + S*", "doubts": ["Some of these results are doubtful; see the notes after them."], "reaction_energy_eV": {"r²SCAN+rVV10": 0.16, "rev-vdW-DF2": 0.11, "optB88-vdW": 0.09, "spread": "0.07 eV (44%)"}, "vibrations": "calculated and estimated", "log10_rate_of_crossing_its_top_per_molecule_per_second": {"r²SCAN+rVV10": [4.7, 6.3, 7.4], "rev-vdW-DF2": [5.4, 6.8, 7.8], "optB88-vdW": [5.0, 6.5, 7.6], "spread": [0.7, 0.5, 0.4]}, "notes_on_the_results": {"doubts": ["By r²SCAN+rVV10 at 250 °C its product mostly falls back, so its rate of crossing is an upper limit on its decomposing by this path.", "In C₄H₉S* → C₄H₉* + S* nothing was followed to the gas. Its products were reached by no joined path, and may still lie far above their lowest places. So the molecule may decompose nearly as fast as it crosses that top.", "Its reaction energy is that of a lower form of the product, to which no way was calculated.", "The layer is crowded, in that its weakest molecule gains 1.0 eV less than a lone one in r²SCAN+rVV10. Any one molecule's loss can relieve that, so a fast loss may only thin the layer.", "Some states of C₄H₉S* → C₄H₈ + SH* were found at another of the layer's molecules than its first path, so the atoms that are listed for those may be a bystander's."]}}, "loss_by_H₂": {"equation": "C₄H₉S* + H₂ → BuSH + H*", "doubts": ["Some of these results are doubtful; see the notes after them."], "note": "In r²SCAN+rVV10 its top is crossed far faster than this, and the rate is set by the escape of what leaves.", "reaction_energy_with_the_by_product_adsorbed_eV": {"r²SCAN+rVV10": 0.46, "rev-vdW-DF2": 0.58, "optB88-vdW": 0.65, "spread": "0.19 eV (41%)"}, "reaction_energy_with_the_by_product_in_the_gas_eV": {"r²SCAN+rVV10": 1.57, "rev-vdW-DF2": 1.49, "optB88-vdW": 1.74, "spread": "0.25 eV (16%)"}, "vibrations": "calculated", "log10_rate_per_molecule_per_second": {"r²SCAN+rVV10": [-9.5, -5.2, -2.9], "rev-vdW-DF2": [-7.8, -4.5, -2.4], "optB88-vdW": [-10.8, -6.9, -4.3], "spread": [3.0, 2.4, 1.9]}, "notes_on_the_results": {"doubts": ["Another proposed path, which might be lower, came to nothing in DFT.", "A stretch of its way has no located saddle, and a higher one may lie there.", "Its saddle is very loose, or another motion's.", "This is of H₂'s binding. No bound state of the whole molecule was found.", "The layer is crowded, in that its weakest molecule gains 1.0 eV less than a lone one in r²SCAN+rVV10. Any one molecule's loss can relieve that, so a fast loss may only thin the layer."]}}}, "SiO₂": {"form": "a layer of C₄H₉S from BuSH, held by S–Si bonds, in place of some of the face's OH (BuSH + OH* → C₄H₉S* + H₂O)", "molecules_in_the_cell": 5, "molecules_per_nm2": 3.4, "height_Å": 3.5, "bonds_to_the_face": {"S–Si": {"for_each_molecule": 1.0, "mean_Å": 2.11}}, "share_of_the_face_hidden_from_above": 0.94, "widest_opening_from_above_Å": 1.6, "widest_opening_with_one_missing_Å": 2.4, "face's_protons_left_in_the_cell": {"O–H": 1}, "energy_of_adding_the_first_eV": {"r²SCAN+rVV10": 0.24, "rev-vdW-DF2": 0.19, "optB88-vdW": 0.06, "HSE06-D3(BJ)": 0.06, "ωB97M-V": 0.2, "spread": "0.18 eV (75%)"}, "notes_on_the_results": {"doubts": ["By r²SCAN+rVV10 this form wouldn't be taken up in 100 s at 100 Pa and then stay for a second, between 100 and 300 °C, so the layer may not form.", "At 200 °C, with the inhibitor at 100 Pa and what it gives off at 0.1 Pa, this layer's free energy is about 1.7 eV a cell above that of the clean face, by r²SCAN+rVV10 and a lone molecule's thermal terms. So it would fill only with more of the inhibitor, or less of that gas."]}}}, "precursor_on_a_full_layer": {"Ru(0001)": {"note": "These take the layer as given, though r²SCAN+rVV10 doesn't show it to stay at 150 or 250 or 350 °C.", "whole_molecule": {"held_by": "no bond or hydrogen bond, going by distances", "shortest_distances_Å": {"its H to an inhibitor's H": 2.21}, "height_of_its_Ru_above_the_undisturbed_layer's_highest_heavy_atom_Å": 3.3, "bader_charge_of_the_bound_molecule_e": 0.01, "binding_energy_eV": {"r²SCAN+rVV10": -0.56, "rev-vdW-DF2": -0.49, "optB88-vdW": -0.69, "spread": "0.20 eV (36%)"}, "vibrations": "estimated", "desorption": {"log10_rate_constant_per_second": {"r²SCAN+rVV10": [12.6, "at once", "at once"], "rev-vdW-DF2": ["at once", "at once", "at once"], "optB88-vdW": [11.0, 12.4, "at once"]}}}}, "SiO₂": "It wasn't calculated, since this layer isn't shown to stay at any of these temperatures, by any of the methods."}, "precursor_on_a_layer_with_one_molecule_missing": {"Ru(0001)": {"note": "These take the layer as given, though r²SCAN+rVV10 doesn't show it to stay at 150 or 250 or 350 °C.", "whole_molecule": {"held_by": "no bond or hydrogen bond, going by distances", "shortest_distances_Å": {"its H to an inhibitor's H": 2.15}, "height_of_its_Ru_above_the_undisturbed_layer's_highest_heavy_atom_Å": 1.6, "bader_charge_of_the_bound_molecule_e": 0.01, "binding_energy_eV": {"r²SCAN+rVV10": -0.66, "rev-vdW-DF2": -0.55, "optB88-vdW": -0.85, "spread": "0.30 eV (45%)"}, "vibrations": "estimated", "desorption": {"log10_prefactor_per_second_at_250_C": 17.9, "log10_rate_constant_per_second": {"r²SCAN+rVV10": [11.4, 12.6, "at once"], "rev-vdW-DF2": [12.7, "at once", "at once"], "optB88-vdW": [9.2, 10.9, 12.0], "spread": [3.5, null, null]}}}, "fastest_reaction_by_r²SCAN+rVV10_at_250_C": {"equation": "Ru(C₆H₆)(chd) → C₁₂H₁₃Ru* + H*, by C–H scission", "doubts": ["Some of these results are doubtful; see the notes after them."], "sort": "scission of one of its C–H bonds", "lengths_at_its_top_Å": {"C–H, parting": 1.42}, "reaction_energy_eV": {"r²SCAN+rVV10": 0.01, "rev-vdW-DF2": 0.41, "optB88-vdW": 0.14, "spread": "0.40 eV"}, "vibrations": "estimated", "log10_prefactor_per_second_at_250_C": 10.3, "notes_on_the_results": {"doubts": ["By r²SCAN+rVV10 at 250 °C its H could return within a second, so its rate holds only if that H is carried off.", "Its saddle wasn't followed down to the reactants and the products."]}}}, "SiO₂": "It wasn't calculated, since this layer isn't shown to stay at any of these temperatures, by any of the methods."}, "comparison": {"about": "These are calculated steps on ideal slabs, and no forecast of whether or where a film grows, even where the methods agree. A rule that we built on such steps called 22 of 50 published cases of selective deposition rightly (44%), where always saying “no selectivity” gets 25. What follows comes from the same states as the rates above. The precursor's uptake is how often an empty site gains it for at least a second. Where the bound molecule stays that long, every collision is assumed to count, less any that a calculated saddle before that state turns back. Otherwise it's the collisions times the chance of its likeliest reaction that leaves its central atom there. It has a range where a product can fall back or carry that atom off, or where the whole molecule, if it ignored its neighbours, would fill most sites but leaves within a second, as the further step that uses that state up takes a second or no time. Where r²SCAN+rVV10 has a by-product leave within that second, its calculated exit is the further step, and gives no range. By our own criterion the inhibitor stays where a lone molecule takes the layer's form within 100 s at 100 Pa, and then can't return to the gas within a second. A form that loses an H to a metal, or an acidic one to a bare metallic nitride's N or a metal's adsorbed O (whose hop to the metal is assumed), stays instead unless it's over 0.2 eV uphill in free energy, with that H adsorbed or gone as H₂ at 0.1 Pa, and always where we lack the H's energy. The layer is then taken to be complete, unless heat removes one of its molecules, or takes one over the top of a scission on a metal (other than a β hydrogen's), within a second, which may only thin it, and the precursor then has no rate. Nor has it where a form that wouldn't last crosses such a top, or loses one of two fragments other than H, sooner than it returns to the gas. Otherwise, where no form stays the surface is taken to be clean, though a few molecules may still break there, and where only another form does, whose layer wasn't calculated, the precursor has no rate. A layer is full by our own cut-off on what a further molecule gains, and a missing molecule's site is as it was before the inhibitor came. Further bonds, cross-links and reactions of a molecule's leftover ligands are left out, and only a few sorts of loss were searched. A form that has given off a by-product is assumed not to return, though on a hydroxylated oxide it might, by taking a neighbouring OH's proton.", "the_inhibitor's_fate": {"Ru(0001)": {"r²SCAN+rVV10": ["thins or decomposes", "thins or decomposes", "thins or decomposes"], "rev-vdW-DF2": ["thins or decomposes", "thins or decomposes", "thins or decomposes"], "optB88-vdW": ["thins or decomposes", "thins or decomposes", "thins or decomposes"]}, "SiO₂": {"r²SCAN+rVV10": ["reacts too slowly to stay", "reacts too slowly to stay", "reacts too slowly to stay"], "rev-vdW-DF2": ["reacts too slowly to stay", "reacts too slowly to stay", "reacts too slowly to stay"], "optB88-vdW": ["reacts too slowly to stay", "reacts too slowly to stay", "reacts too slowly to stay"], "HSE06-D3(BJ)": ["reacts too slowly to stay", "reacts too slowly to stay", "reacts too slowly to stay"], "ωB97M-V": ["reacts too slowly to stay", "reacts too slowly to stay", "reacts too slowly to stay"]}}, "log10_of_the_precursor's_uptake_on_Ru(0001)_over_that_on_SiO₂": {"without the inhibitor": {"r²SCAN+rVV10": ["0.0 to 4.2", "0.0 to 7.1", "0.1 to 9.0"], "rev-vdW-DF2": ["0.0 to 6.0", "0.0 to 8.6", "0.3 to 10.3"], "optB88-vdW": ["0.0 to 1.1", "0.0 to 4.5", "0.0 to 6.9"], "spread": [4.9, 4.1, 3.4]}}, "at_250_C": {"the inhibitor": "By r²SCAN+rVV10, on Ru(0001) the inhibitor thins or decomposes, and on SiO₂ it reacts too slowly to stay. On Ru(0001) heat breaks up a better-held molecule of the layer in very roughly 10^-6 s (C₄H₉S* → C₄H₉* + S*, +0.2 eV), though its fragments may rejoin. What that leaves can differ from the calculated gap.", "without the inhibitor": "By r²SCAN+rVV10, on Ru(0001) the precursor binds by 4.0 eV and stays, and is assumed to be taken up at every collision, which is an upper limit, as any barrier on its way in is left out. On Ru(0001) its bound state already has a bond far longer than in the gas, and so is partly reacted. On SiO₂ the precursor is taken up by reacting (O–H* + Ru(C₆H₆)(chd) → O–Ru(C₆H₆)(chd·H)*), at very roughly 10^-3 s⁻¹, or at very roughly 10^4 s⁻¹ if that product, which can fall back, is used up at once. On SiO₂ the top is approximate, so the rate is rough. On SiO₂ that reaction may have an easier way than the one that is given, so the rate may be too low. Its calculated uptake is left undecided between the two by all 3 methods."}}, "run_times": {"about": "Measured hours of all the calculations that this pair draws on, most of which other records share. A card is a GPU.", "programs": ["dft", "dft", "PET-MAD-S 1.6.0", "dft-python", "simple-dftd3 1.7"], "r²SCAN+rVV10": {"core_hours": 2651.6, "card_hours": 0.62}, "rev-vdW-DF2": {"core_hours": 280.36}, "optB88-vdW": {"core_hours": 308.19}, "HSE06-D3(BJ)": {"core_hours": 2.63, "card_hours": 0.18}, "ωB97M-V": {"core_hours": 10.16, "card_hours": 0.36}, "searches, and other runs": {"core_hours": 1073.98, "card_hours": 0.37}}}